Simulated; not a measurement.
{"formula": "PtCuAg", "space_group": "P3m1", "property": "orbital make-up of the electronic states", "method": {"name": "r²SCAN, with Löwdin's projections of the states", "program": "our DFT code", "known_error": "In our tests on 61 crystals, our DFT code and VASP agreed within 0.05 eV on a centre and 1 point on a share nine times in ten, but another choice of orbitals often changes a share by 10 to 60% of itself, and typically moves a centre by 0.1 eV, or by 0.3 for an early metal's d and 0.7 for a metal's p."}, "notes": ["Our DFT code projects the states on free atoms' orbitals, made orthogonal by Löwdin's method, and our own script averages over energy, so counts and shares are approximate.", "A shell's centre is the mean energy of the middle 80% of its filled states, over all its element's atoms, and its marks are the means around their 10% and 90% points. Its count includes its share of the bonds, so a formally empty shell has one too.", "Energies are from the Fermi level, and states are counted down to −12 eV. A shell may have gaps between its marks, so its centre is a mean and needn't be a level. Weight in a distant band can pull a mark far out, and the centre too.", "Densities of states are of both spins, and are converged to about 5%, except beside narrow peaks and in dips. Those at the Fermi level are averaged over about 0.1 eV, so beside a steep edge they take in its tail.", "The rest of the states lies in shells that aren't named, such as most elements' outer s, or in no orbital, as between the atoms. Most metals' empty p shells aren't projected on, so their neighbours' counts and shares take in part of that weight.", "These states are calculated without spin–orbit coupling, which would split Pt 5d."], "structure": {"cell": {"a": 2.76, "c": 6.679}, "sites": [["Pt", "1a", 0, 0, 0], ["Cu", "1b", "1/3", "2/3", 0.3127], ["Ag", "1c", "2/3", "1/3", 0.6371]], "relaxed_in": "r²SCAN", "starting_structure": "a calculated one from the Alexandria database"}, "values": {"filled_shells": {"Pt 5d": {"electrons_per_atom": 9.1, "centre_eV": -3.23, "lower_mark_eV": -5.8, "upper_mark_eV": -1.0}, "Cu 3d": {"electrons_per_atom": 9.8, "centre_eV": -2.42, "lower_mark_eV": -4.1, "upper_mark_eV": -1.3}, "Ag 4d": {"electrons_per_atom": 9.8, "centre_eV": -4.93, "lower_mark_eV": -6.4, "upper_mark_eV": -3.0}}, "states_at_the_fermi_level_per_eV_per_atom": 0.35, "mean_states_per_eV_per_atom_in_ranges_from_the_fermi_level": {"−1.5 to 0 eV": 0.88, "−0.3 to 0 eV": 0.35, "0 to 0.3 eV": 0.35, "0 to 1.5 eV": 0.31}, "shares_at_the_fermi_level_percent": {"Pt 5d": 50, "Cu 3d": 10, "Ag 4d": 4, "the rest": 36}, "states_at_the_fermi_level_per_eV_per_atom_of_its_element": {"Pt 5d": 0.52, "Cu 3d": 0.11, "Ag 4d": 0.04}}, "ground_state": {"method": "r²SCAN", "program": "our DFT code", "energy_above_hull_meV_per_atom": 71, "magnetic_order": "none"}, "notes_on_the_results": {"notes": ["Within 1.5 eV of the Fermi level the density of states, per eV and atom and averaged over about 0.1 eV, is highest (1.96) at the lower end of that range. Within 1.5 eV of the Fermi level it is lowest (0.28) at the upper end of that range."]}, "run_times": {"this_property": ["Our DFT code, r²SCAN single point with density of states (3 atoms, 1,350 k-points, 7,290-point k-mesh for the density of states): 31 s on 4 vCPUs (AMD EPYC)."]}}